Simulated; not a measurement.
{"formula": "ScGa3N4", "space_group": "Cm", "property": "point defect", "of": {"defect": "Ga on Sc's site"}, "method": {"name": "HSE06 supercell at one k-point, with the atoms relaxed from where r²SCAN left them after a search in PBEsol, and corrected for its size, with r²SCAN's changes of energy in a larger supercell of 144 atoms", "program": "VASP 6.6.1, with our DFT code for the band gap and the permittivities, and pydefect 0.10.1 for the correction", "known_error": "This sort of defect wasn't checked systematically, but donors' levels deeper than 0.1 eV were 0.3 eV from measured ones on average, and anion vacancies' 0.5 eV; it binds localised holes less deeply than our study in r²SCAN, by up to 2 eV in the widest gaps; those tests had no larger supercell and no relaxation in the hybrid."}, "notes": ["Charges from +2 to −2 were calculated, in a supercell of 72 atoms whose images lie 9.8 Å apart. There, at one mean-value k-point, away from Γ, VASP relaxed 21 defect structures with PBEsol, and then, with r²SCAN, the best at each charge that the defect held. A relaxation stops, often at its first step in the second functional, once it is predicted to gain under 4 meV more in the first or 8 meV in the second, and that gain is counted. One that runs out of steps may have up to 50 meV left. The size correction (after Kumagai and Oba) uses a static permittivity of 10.5 to 11.8 by axis.", "An electron that might trap itself beside it wasn't sought. Only the nearest neighbours are listed, so longer bonds may be left out.", "The remaining notes are on the crystal's structure and ground state.", "The gap in r²SCAN is typically 20 to 30% too narrow, by our tests."], "caution": "Some of these results are doubtful; see the notes after them.", "structure": {"cell": {"a": 11.922, "b": 3.263, "c": 5.664, "beta": 118.33}, "sites": [["Sc", "2a", 0, 0, 0], ["Ga", "2a", 0.2433, 0, 0.9038], ["Ga", "2a", 0.4974, 0, 0.4916], ["Ga", "2a", 0.7493, 0, 0.4161], ["N", "2a", 0.057, 0, 0.7067], ["N", "2a", 0.3067, 0, 0.3015], ["N", "2a", 0.5645, 0, 0.242], ["N", "2a", 0.8014, 0, 0.8011]], "relaxed_in": "r²SCAN", "starting_structure": "an ordered model of a disordered alloy, made by putting other elements into a structure from the Materials Project or the Crystallography Open Database and relaxing it with the learned potential PET-OMat"}, "values": {"host_band_gap_eV": 3.39, "stable_charges": [0], "transition_levels": []}, "ground_state": {"method": "r²SCAN", "program": "our DFT code", "energy_above_hull_meV_per_atom": 135, "magnetic_order": "none"}, "notes_on_the_results": {"notes": ["VASP then relaxed the perfect cell and three of the defect's structures in HSE06, on the same lattice. The perfect cell's atoms moved by up to 0.01 Å, which gained 0.01 eV, and the defect's structures were given the same moves beforehand. The valence-band top is the perfect cell's highest level, moved by r²SCAN's step from its k-point to the true top, and the gap of 3.4 eV is HSE06's by our DFT code.", "With r²SCAN, VASP also relaxed the states that are stable or nearly so in a larger supercell, of 144 atoms whose images lie 12.4 Å apart, and corrected them likewise. That changed their energies by −0.04 eV at +1 and −0.01 eV at 0. HSE06 wasn't run in that cell, and its energies at those charges are given the same changes.", "The defect is neutral at every Fermi level, with no level found in the gap. No positive state was found to be stable in the gap (though the crossing (+1/0) lies only 0.06 eV inside the valence band). No negative state was found to be stable in the gap.", "Counting from the valence-band top, the study from r²SCAN's energies, in the same gap, has (+1/0) at 0.14 eV. That study's energy at a charge of +1 isn't plain r²SCAN's, whose self-interaction tends to spread a carrier. The trapped hole's energy is taken from its orbital, as calculated in the same structure without that carrier.", "At a charge of 0, it has 4 N at 1.93 to 1.97 Å, where Sc had 4 N at 2.03 to 2.08 Å.", "The defect's own relaxation in HSE06 gained 0.02 eV at +2, 0.01 eV at +1 and 0.01 eV at 0.", "HSE06 often makes so wide a gap too narrow, by a few tenths of an eV or, in the widest, by over 2 eV, so levels may lie further from one edge or both than is given, and one just inside the true gap may be missed."]}, "run_times": {"this_property": ["Our DFT code, r²SCAN single point (8 atoms, 96 k-points): 5 s on 4 vCPUs (Intel Xeon 6975P-C).", "Our DFT code, HSE06 single point with band energies (8 atoms, 108 k-points, bands at 4 k-points): 42 s on 16 vCPUs (AMD EPYC).", "Our DFT code, r²SCAN single point with band energies (8 atoms, 225 k-points, bands at 4 k-points): 8 s on 4 vCPUs (AMD EPYC 9R45).", "Our DFT code, r²SCAN DFPT Γ-point phonons, permittivity and Born charges with their ground state (8 atoms, 160 k-points, further k-points of its own for the field's response): 17 s on 16 vCPUs (AMD EPYC).", "pydefect, finite-size charge corrections, 27 runs: 2 to 4 s each on 4 vCPUs, summing to 67 s.", "Its runs, timed or not, include those on the perfect crystal, and the semilocal search for the defect's structures."]}}